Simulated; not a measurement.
{"formula": "La2MgRuO6", "space_group": "R-3", "property": "effective masses", "method": {"name": "r²SCAN without spin–orbit coupling or phonons, as the bare bands' conductivity masses, averaged over each edge's carriers at 300 K", "program": "The DFT code and BoltzTraP2 26.3.1", "known_error": "We have no test on magnets or on bands as narrow as its electrons' and holes', whose masses depend strongly on the functional, and whose real carriers often hop as small polarons."}, "notes": ["A carrier's mass is the harmonic mean over directions.", "The distance to the next band is the least at one k-point, among the states within 0.1 eV of the edge.", "A density-of-states mass is that of one band with both spins which would hold as many carriers.", "The moments are held in their order, which a real crystal may have lost at 300 K. Another order, even of nearly the same energy, can halve or double a heavy mass.", "Coordinates of k are in the reciprocal axes of the conventional cell.", "The remaining notes are on the crystal's structure and ground state.", "r²SCAN can choose the wrong magnetic order, or give one to a crystal that really has none."], "caution": "Some of these results are doubtful; see the notes after them.", "structure": {"cell": {"a": 5.667, "c": 13.215}, "sites": [["La", "6c", 0, 0, 0.2521], ["Mg", "3a", 0, 0, 0], ["Ru", "3b", 0, 0, 0.5], ["O", "18f", 0.0034, 0.4265, 0.2484]], "relaxed_in": "r²SCAN", "starting_structure": "a calculated one, made by putting other elements into a structure from the Materials Project or the Crystallography Open Database and relaxing it with the learned potential PET-OMat"}, "values": {"electron_mass_mₑ": 3.8, "electron_masses_by_direction_mₑ": {"in the ab plane": 4.6, "along c": 2.8}, "electron_density_of_states_mass_mₑ": 5.8, "effective_density_of_conduction_states_at_300_K_per_cm3": 3.5e+20, "conduction_bottom_at": "zone-boundary point k = (0.5, 0, 0.5)", "distance_to_the_next_conduction_band_of_its_spin_eV": 0.0, "distance_to_the_conduction_bottom_of_the_other_spin_eV": 2.02, "hole_mass_mₑ": 4.5, "hole_masses_by_direction_mₑ": {"in the ab plane": 8.5, "along c": 2.3}, "hole_density_of_states_mass_mₑ": 7.5, "effective_density_of_valence_states_at_300_K_per_cm3": 5.1e+20, "valence_top_at": "near k = (0.12, 0.12, 1.5)", "distance_to_the_next_valence_band_of_its_spin_eV": 2.09, "distance_to_the_valence_top_of_the_other_spin_eV": 0.47}, "ground_state": {"method": "r²SCAN", "program": "dft", "energy_above_hull_meV_per_atom": 7, "magnetic_order": "ferromagnetic"}, "notes_on_the_results": {"notes": ["HSE06 puts the valence top near k = (0.25, 0.5, 0.5), so the holes' masses may differ from these.", "The gap of these bands, 0.43 eV, is well under HSE06's, 1.90, but HSE06 can overstate the gaps of such compounds, so either may be the nearer.", "The real crystal may be a metal, without these band edges.", "The remaining notes are on the crystal's structure and ground state.", "The crystal lies 7 meV per atom above another structure of this formula, one from our own calculations in space group P2_1/c.", "Without a U, the gap in r²SCAN of a compound with moments on an open d shell can be several times too narrow.", "The ground state leaves out spin–orbit coupling, which is strong on Ru, and can change or remove the moments, and with them the order and any gap."]}, "run_times": {"this_property": ["r²SCAN single point with band energies, 6 runs (10 atoms, 8×8×8 k-mesh, spin-polarised): from 10 s (bands at 1 k-point) to 39 s (bands at 320 k-points) on 16 vCPUs (AMD EPYC), summing to 1.9 min.", "BoltzTraP2, band interpolation and Boltzmann transport (10 atoms, 4 bands, 407 irreducible k-points): 8 s on 4 vCPUs (AMD EPYC).", "Together these used 31 vCPU-minutes."]}}